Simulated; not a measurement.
{"formula": "Cs3AlGe2O7", "space_group": "C2/c", "property": "Seebeck coefficient against doping and temperature", "of": {"carriers": "holes"}, "method": {"name": "Boltzmann equation at a constant relaxation time, on r²SCAN's bands with spin–orbit coupling", "program": "The DFT code and BoltzTraP2 26.3.1", "known_error": "In our only tests with gaps over 1 eV in r²SCAN, on three oxides and TiCoSb, whose gaps reach 2.2 eV, it fell short of all 14 measured coefficients, typically by a third. Our checks add no k-points between the lines that a note describes, so a value can occasionally be off by several times what they show, above all where many bands cross near an edge, as in a supercell."}, "notes": ["Each mass is that of one parabolic band with as many holes and the same conductivity or Seebeck coefficient.", "The values without an axis are for grains of all orientations side by side. In so low a symmetry the axes are the conductivity's principal ones, which are found anew at each doping and temperature.", "While one sign of carrier conducts, the coefficient depends on how the relaxation time changes with energy, and not on its length. The second set of values has scattering in proportion to the density of states, which in doped crystals missed measurements by more, nearly always falling short, and sometimes had the wrong sign.", "Doping only moves the Fermi level in the static crystal's bands, which is crude at 10²¹ per cm³. Phonon drag and polarons are left out, and whether the crystal can be so doped or so heated isn't calculated.", "The remaining notes are on the crystal's structure and ground state.", "The gap in r²SCAN is typically 20 to 30% too narrow, by our tests."], "caution": "Some of these results are doubtful; see the notes after them.", "structure": {"cell": {"a": 9.684, "b": 17.272, "c": 7.657, "beta": 126.72}, "sites": [["Cs", "4e", 0, 0.0125, 0.25], ["Cs", "8f", 0.2112, 0.1956, 0.7307], ["Al", "4e", 0, 0.4415, 0.25], ["Ge", "8f", 0.1618, 0.4009, 0.7388], ["O", "4e", 0, 0.6444, 0.25], ["O", "8f", 0.1005, 0.3788, 0.476], ["O", "8f", 0.1403, 0.1361, 0.0607], ["O", "8f", 0.158, 0.4979, 0.2661]], "relaxed_in": "r²SCAN", "starting_structure": "a measured one from the Crystallography Open Database"}, "values": {"net_doping_per_cm3": [1e+18, 1e+19, 1e+20, 1e+21], "seebeck_coefficient_microvolt_per_K": {"300 K": [775, 577, 378, 176], "600 K": [824, 626, 427, 228], "900 K": [856, 657, 459, 260]}, "seebeck_coefficient_with_scattering_by_density_of_states_microvolt_per_K": {"300 K": [764, 566, 367, 168], "600 K": [826, 628, 430, 232], "900 K": [867, 668, 470, 273]}, "seebeck_coefficient_by_axis_microvolt_per_K": {"best conducting": {"300 K": [765, 567, 368, 164], "600 K": [806, 608, 409, 208], "900 K": [836, 638, 439, 240]}, "second": {"300 K": [793, 595, 396, 195], "600 K": [832, 634, 435, 235], "900 K": [857, 658, 460, 260]}, "third": {"300 K": [788, 590, 392, 198], "600 K": [875, 677, 478, 283], "900 K": [904, 706, 508, 309]}}, "conductivity_over_relaxation_time_1e18_per_ohm_m_s": {"300 K": [0.0014, 0.014, 0.14, 1.2], "600 K": [0.00082, 0.0082, 0.081, 0.76], "900 K": [0.0006, 0.006, 0.06, 0.57]}, "conductivity_over_relaxation_time_by_axis_1e18_per_ohm_m_s": {"best conducting": {"300 K": [0.0027, 0.027, 0.26, 2.3], "600 K": [0.0014, 0.014, 0.14, 1.3], "900 K": [0.00093, 0.0093, 0.093, 0.86]}, "second": {"300 K": [0.001, 0.01, 0.1, 0.97], "600 K": [0.00068, 0.0068, 0.068, 0.64], "900 K": [0.00051, 0.0051, 0.051, 0.49]}, "third": {"300 K": [0.00049, 0.0049, 0.049, 0.43], "600 K": [0.00038, 0.0038, 0.038, 0.37], "900 K": [0.00036, 0.0036, 0.036, 0.35]}}, "fermi_level_below_the_valence_band_top_eV": {"300 K": [-0.19, -0.13, -0.07, -0.01], "600 K": [-0.43, -0.31, -0.19, -0.07], "900 K": [-0.67, -0.5, -0.32, -0.13]}, "conductivity_mass_in_electron_masses": {"300 K": [20, 20, 20, 23], "600 K": [34, 34, 35, 37], "900 K": [47, 47, 47, 50]}, "seebeck_mass_in_electron_masses": {"300 K": [8.9, 8.8, 8.7, 7.8], "600 K": [6.5, 6.5, 6.4, 6.1], "900 K": [5.5, 5.5, 5.5, 5.3]}, "highest_power_factor_over_relaxation_time_1e10_W_per_m_K2_s": {"300 K": 3.9, "600 K": 3.9, "900 K": 3.8}, "doping_at_that_power_factor_per_cm3": {"300 K": 8e+20, "600 K": 1e+21, "900 K": 1e+21}, "seebeck_coefficient_at_that_power_factor_microvolt_per_K": {"300 K": 200, "600 K": 228, "900 K": 260}, "gap_of_these_bands_eV": 4.29}, "ground_state": {"method": "r²SCAN", "program": "dft", "energy_above_hull_meV_per_atom": 0, "magnetic_order": "none"}, "notes_on_the_results": {"notes": ["The holes are so heavy that they may hop rather than move in bands, which the calculation assumes.", "The bands have a gap of 4.29 eV, against a gap of 4.29 eV without spin–orbit coupling.", "Within 0.3 eV of their top, the valence bands have maxima at the zone-boundary point k = (0.5, 0.5, −0.5) (one valley), at the zone-boundary point k = (0, 1, 0) (one valley, 0.02 eV lower), at Γ (one valley, 0.10 eV lower), at a point near k = (0.37, 0, −0.07) (2 valleys, 0.12 eV lower) and further off at other points. Here k is in the reciprocal axes of the conventional cell. Valleys with a barrier of under 15 meV between them count as one. Where two bands cross, the interpolation can make the crossing look like a valley.", "The sums count the calculated bands' states within 1.2 eV of the band edges, with BoltzTraP2's limit on the Fermi function's argument (fd._FD_XMAX) set to 60. For the second set, our script finds the mean squared velocity at each energy in bins of 0.005 meV, on up to eight randomly shifted k-meshes.", "BoltzTraP2 interpolated the bands from 338 k-points that symmetry leaves distinct, and misses further points near the edges by about 1 meV. The crystal's lattice planes lie up to 8.6 Å apart, so each k-point near a band edge was put on a line of 12 across the zone, at right angles to those planes. As a check, the sums were repeated with lines of half as many, and with a Fourier series that is smoother from one line to the next, each time with other random shifts. That changes the given tables of Seebeck coefficients and conductivities by 3% or less, with a coefficient's size taken as at least 86 μV/K and at most 500.", "The highest power factor is sought among the dopings of 10¹⁷ to 10²¹ per cm³ that give the coefficient the carriers' own sign, and leave the Fermi level within 0.5 eV of the gap. At 600 and 900 K it is still rising at one of those limits."]}, "run_times": {"this_property": ["r²SCAN+SOC single point with band energies, 3 runs (26 atoms, 3×3×3 k-mesh): from 93 s (bands at 26 k-points) to 1.9 min (bands at 67 k-points) on 16 vCPUs (Intel Xeon), summing to 5.0 min.", "r²SCAN+SOC single point with band energies, 2 runs (26 atoms, 3×3×3 k-mesh): 92 s (bands at 119 k-points) and 3.5 min (bands at 118 k-points) on 16 vCPUs (Intel Xeon).", "BoltzTraP2, band interpolation and Boltzmann transport, 3 runs (26 atoms, 15 bands): from 19 s (338 irreducible k-points) to 23 s (249 irreducible k-points) on 4 vCPUs (AMD EPYC), summing to 63 s.", "BoltzTraP2, band interpolation and search for valleys (26 atoms, 15 bands, 107 irreducible k-points): 2 s on 4 vCPUs (AMD EPYC).", "Together these used 2.8 vCPU-hours."]}}